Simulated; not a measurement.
{"subject": "Diffusion of As as an interstitial, or on a site beside an interstitial Si atom, at charge 0, along the Σ3 (111)[1-10] symmetric tilt boundary of Si (diamond)", "series": ["Interstitials diffusing along the Σ3 (111)[1-10] symmetric tilt boundary of Si (diamond), in which the moving element or its charge changes", "Diffusion of As as an interstitial, or on a site beside an interstitial Si atom, at charge 0, along grain boundaries of Si (diamond), in which the boundary changes"], "method": "Plane-wave PAW r²SCAN, at a cutoff of 390 eV, with no spin–orbit coupling, zero-point energy, tunnelling or entropy. The periodic cell has 180 sites and one defect, 11.5 Å from its images. Its size is fixed, as are the atoms at its second boundary, 15.7 Å away. The perfect crystal's cell has 216 sites, and meshes that are about as dense. A learned potential proposed the defect's forms and the hops between them, some of several atoms at once, within about 4.5 Å of the boundary. An optimiser of ours then relaxed on r²SCAN's forces the forms that might be lowest, and the forms and saddles of the lowest routes, aiming at 0.03 eV/Å, on 4 k-points and with a Gaussian smearing of 0.01 eV. Hops in which atoms pass from site to site in a ring round the cell were left out. Each relaxed hop was traced from end to end, in steps that move no atom by more than about 0.7 Å, so a short one may have no points but its ends and its top. No frequencies were calculated. Each energy is a single point on 4 k-points, with a search for lower electronic states, extrapolated from a smearing of 0.01 eV. In the hybrids that search is the program's lighter one. The other methods are such single points on r²SCAN's deciding structures, on 4 k-points, scaled to their own volume of Si: HSE06 (300 eV, lengths × 0.999), DD-PBE0 (300 eV, lengths × 1.0024) and PBEsol (300 eV, lengths × 0.9978). Lengths, charges and moments are r²SCAN's. DD-PBE0 is a dielectric-dependent hybrid, whose share of exact exchange, 0.085, is one over r²SCAN's electronic permittivity of the host. Levels are means over the k-points, counted from the perfect crystal's valence edge. One with little share near the defect is the host's. A route is a chain of hops that carries As on without end, at least partly along the named direction, and its migration barrier is its highest point over that defect's lowest form. A guest and its vacancy or extra atom travel together, within about half the cell's width, so routes on which they part are left out. Each migration barrier counts from the lowest state in its own cell, so where the boundary binds the mover it can have a higher one than the crystal and still carry more.", "known_errors": "In random cases with a gap, a second search, twice as hard and on another potential, changed the easiest direction's value by 0.14 eV on average (10% of the mean value), and by over 0.1 eV in 2 of 12, and the other direction's by 0.05 eV on average (3% of the mean value), and by over 0.1 eV in 1 of 10. In tests, mostly of metals' grain boundaries, a new search in a cell of about twice the area changed the easiest direction's value by 0.15 eV on average (8% of the mean value), and by over 0.1 eV in 7 of 12, and the other direction's by 0.13 eV on average (6% of the mean value), and by over 0.1 eV in 3 of 11. One ordered boundary or interface at 0 K isn't a real one, which is more disordered and has many routes.", "lab_check": "Too few measurements could be compared to pass or fail our migration barriers in semiconductors. The mean error of r²SCAN was 1.39 eV for 5 activation energies of guests in polycrystalline Si, two of them of one guest (51% of their size, with 4 of ours too low). A dopant's measured one includes the cost of forming the defect that carries it, which a migration barrier doesn't. Counted instead from the dopant on its site, as we did only afterwards, As's two values are 30 and 33% too low.", "clean_boundary": {"method": "r²SCAN", "crystal": "diamond", "sigma": 3, "disorientation_deg": 60.0, "energy_J_m2": 0.018, "excess_volume_A": 0.02, "roomiest_hole_radius_A": 2.52, "roomiest_hole_radius_in_the_bulk_A": 2.36, "repeat_in_coincidence_cells": 1, "found_by": "A search of 1,403 trials on interatomic potentials, ranked by the learned PET-MAD, varied the grains' slide, the boundary's number of atoms and its repeat, at the crystal's composition. r²SCAN relaxed the lowest candidates, and this is the lowest of those that ended soundly, or the simplest that ties with it."}, "gap_of_the_perfect_crystal_eV": {"r²SCAN": 0.77, "HSE06": 1.13, "DD-PBE0": 0.99, "PBEsol": 0.47}, "doubts": ["Some of these results are doubtful; see the notes after them."], "in_the_perfect_crystal": [{"defect": "As as an interstitial, or on a site beside an interstitial Si atom", "searched": {"PET-MAD": {"starts": 104, "forms": 10, "paths": 164}, "r²SCAN": {"forms": 3, "paths": 5, "further_tops_looked_at": 27}}, "forms": [{"form": "A", "As": {"neighbours_A": {"Si": [2.27, 2.27]}, "next_atom_beyond_those_A": 2.71, "Voronoi_volume_A3": 19.9, "from_the_nearest_Si_site_A": 1.5, "moment_muB": 0.35}, "host_atoms_well_off_their_sites": 1, "levels": {"r²SCAN": {"highest_filled": {"eV": 0.02, "share_near_the_defect": 0.5}, "lowest_empty": {"eV": 0.56, "share_near_the_defect": 0.47}, "cell_moment_muB": 1.0}, "HSE06": {"highest_filled": {"eV": 0.11, "share_near_the_defect": 0.54}, "lowest_empty": {"eV": 0.93, "share_near_the_defect": 0.47}, "cell_moment_muB": 1.0}}, "over_the_lowest_form_eV": {"r²SCAN": 0.0}}], "main_hops": [{"hop": 1, "between_forms": ["A", "A"], "atoms_that_move_A": [["As", 1.95]], "As_at_the_top": {"neighbours_A": {"Si": [2.27, 2.27, 2.57, 2.57, 2.92, 2.92]}, "next_atom_beyond_those_A": 3.41, "Voronoi_volume_A3": 19.5, "moment_muB": 0.19}, "levels": {"r²SCAN": {"highest_filled": {"eV": 0.12, "share_near_the_defect": 0.54}, "lowest_empty": {"eV": 0.46, "share_near_the_defect": 0.53}, "cell_moment_muB": 1.0}}, "top_over_its_two_ends_eV": {"r²SCAN": [0.05, 0.05]}, "top_over_the_lowest_form_eV": {"r²SCAN": 0.05}}, {"hop": 2, "between_forms": ["A", "A"], "atoms_that_move_A": [["Si", 1.37], ["As", 0.98]], "As_at_the_top": {"neighbours_A": {"Si": [2.23, 2.33, 2.33]}, "next_atom_beyond_those_A": 2.94, "Voronoi_volume_A3": 19.4, "moment_muB": 0.03}, "levels": {"r²SCAN": {"highest_filled": {"eV": 0.37, "share_near_the_defect": 0.54}, "lowest_empty": {"eV": 0.91, "share_near_the_defect": 0.17}, "cell_moment_muB": 1.0}, "HSE06": {"highest_filled": {"eV": 0.51, "share_near_the_defect": 0.56}, "lowest_empty": {"eV": 1.27, "share_near_the_defect": 0.18}, "cell_moment_muB": 1.0}}, "top_over_its_two_ends_eV": {"r²SCAN": [0.16, 0.16]}, "top_over_the_lowest_form_eV": {"r²SCAN": 0.16}}], "lowest_route_in_any_direction": {"hops_in_a_repeat": 6, "repeat_A": 3.85, "highest_hop": 2, "migration_barrier_eV": {"r²SCAN": 0.16, "HSE06": 0.18, "DD-PBE0": 0.21, "PBEsol": 0.24}}}], "at_the_boundary": [{"defect": "As as an interstitial, or on a site beside an interstitial Si atom", "searched": {"PET-MAD": {"starts": 118, "forms": 38, "paths": 649}, "r²SCAN": {"forms": 10, "paths": 5, "further_tops_looked_at": 16}}, "forms": [{"form": "A", "As": {"height_A": 0.0, "neighbours_A": {"Si": [2.26, 2.27]}, "next_atom_beyond_those_A": 2.97, "Voronoi_volume_A3": 19.5, "from_the_nearest_Si_site_A": 1.69, "moment_muB": 0.35}, "levels": {"r²SCAN": {"highest_filled": {"eV": 0.18, "share_near_the_defect": 0.6}, "lowest_empty": {"eV": 0.73, "share_near_the_defect": 0.53}, "cell_moment_muB": 1.0}, "HSE06": {"highest_filled": {"eV": 0.28, "share_near_the_defect": 0.62}, "lowest_empty": {"eV": 1.08, "share_near_the_defect": 0.53}, "cell_moment_muB": 1.0}}, "over_the_lowest_form_eV": {"r²SCAN": 0.0}}, {"form": "B", "As": {"height_A": 0.83, "neighbours_A": {"Si": [2.31, 2.46, 2.5, 2.57, 2.8, 2.96]}, "next_atom_beyond_those_A": 3.3, "Voronoi_volume_A3": 19.1, "from_the_nearest_Si_site_A": 1.43, "moment_muB": 0.1}, "host_atoms_well_off_their_sites": 1, "levels": {"r²SCAN": {"highest_filled": {"eV": 0.67, "share_near_the_defect": 0.46}, "lowest_empty": {"eV": 1.03, "share_near_the_defect": 0.02}, "cell_moment_muB": 0.5}}, "over_the_lowest_form_eV": {"r²SCAN": 0.1}}, {"form": "C", "As": {"height_A": 0.83, "neighbours_A": {"Si": [2.31, 2.46, 2.49, 2.57, 2.81, 2.96]}, "next_atom_beyond_those_A": 3.31, "Voronoi_volume_A3": 19.1, "from_the_nearest_Si_site_A": 1.43, "moment_muB": 0.1}, "host_atoms_well_off_their_sites": 1, "levels": {"r²SCAN": {"highest_filled": {"eV": 0.68, "share_near_the_defect": 0.47}, "lowest_empty": {"eV": 1.02, "share_near_the_defect": 0.03}, "cell_moment_muB": 0.5}}, "over_the_lowest_form_eV": {"r²SCAN": 0.1}}], "main_hops": [{"hop": 1, "between_forms": ["B", "C"], "atoms_that_move_A": [["As", 1.31], ["Si", 1.28], ["Si", 1.28]], "As_at_the_top": {"height_A": 1.49, "neighbours_A": {"Si": [2.4, 2.4, 2.4, 2.44, 2.46, 2.46]}, "next_atom_beyond_those_A": 3.53, "Voronoi_volume_A3": 17.3, "Bader_charge_e": -0.71, "moment_muB": 0.0}, "levels": {"r²SCAN": {"highest_filled": {"eV": 0.87, "share_near_the_defect": 0.46}, "lowest_empty": {"eV": 1.01, "share_near_the_defect": 0.17}}, "HSE06": {"highest_filled": {"eV": 1.36, "share_near_the_defect": 0.17}, "lowest_empty": {"eV": 1.39, "share_near_the_defect": 0.17}, "cell_moment_muB": 0.5}}, "top_over_its_two_ends_eV": {"r²SCAN": [0.73, 0.73]}, "top_over_the_lowest_form_eV": {"r²SCAN": 0.83}}], "lowest_route_along_[1-10]": {"hops_in_a_repeat": 4, "repeat_A": {"[1-10]": 1.93, "[11-2]": 3.34}, "highest_hop": 1, "migration_barrier_eV": {"r²SCAN": 0.83, "HSE06": 1.07, "DD-PBE0": 0.89, "PBEsol": 0.6}}, "lowest_route_along_[11-2]": {"hops_in_a_repeat": 4, "repeat_A": {"[1-10]": 1.93, "[11-2]": 3.34}, "highest_hop": 1, "migration_barrier_eV": {"r²SCAN": 0.83, "HSE06": 1.07, "DD-PBE0": 0.89, "PBEsol": 0.6}}}], "result": {"in the perfect crystal": {"migration_barrier_eV": {"r²SCAN": 0.16, "HSE06": 0.18, "DD-PBE0": 0.21, "PBEsol": 0.24}}, "along [1-10]": {"migration_barrier_eV": {"r²SCAN": 0.83, "HSE06": 1.07, "DD-PBE0": 0.89, "PBEsol": 0.6}}, "along [11-2]": {"migration_barrier_eV": {"r²SCAN": 0.83, "HSE06": 1.07, "DD-PBE0": 0.89, "PBEsol": 0.6}}, "segregation_energy_eV_negative_if_bound": {"r²SCAN": -0.29, "HSE06": -0.32, "DD-PBE0": -0.28, "PBEsol": -0.22}, "easiest_top_over_the_lowest_state_in_the_perfect_crystal_eV": {"r²SCAN": 0.54, "HSE06": 0.75, "DD-PBE0": 0.61, "PBEsol": 0.38}, "easiest_direction_less_the_perfect_crystal_eV": {"r²SCAN": 0.67, "HSE06": 0.89, "DD-PBE0": 0.68, "PBEsol": 0.36}, "agreement": "The methods agree on the sign. In r²SCAN, HSE06, DD-PBE0 and PBEsol the migration barrier is higher along the boundary. They span 0.53 eV, or 60% of the largest.", "with_the_segregation_energy_counted": {"about": "That difference plus the segregation energy is the change in the activation energy of the flux that this defect carries, while it's dilute and in equilibrium with the perfect crystal. A strongly bound one soon fills its sites, and then gains less. Another defect may carry more.", "easiest_direction_less_the_perfect_crystal_eV": {"r²SCAN": 0.38, "HSE06": 0.57, "DD-PBE0": 0.4, "PBEsol": 0.14}, "agreement": "The methods agree on the sign. In r²SCAN, HSE06, DD-PBE0 and PBEsol that flux has a higher activation energy along the boundary. They span 0.43 eV, or 75% of the largest."}, "log10_rates": {"about": "The common logarithm of (kT/h) exp(−E/kT), per second, with that migration barrier as E. The prefactor is assumed, and entropies and correlation are left out, so it may be off by a few powers of ten. It's for a defect that is already there.", "at_400_C": {"easiest direction": {"r²SCAN": 6.9, "HSE06": 5.1, "DD-PBE0": 6.5, "PBEsol": 8.7, "spread": 3.6}, "perfect crystal": {"r²SCAN": 11.9, "HSE06": 11.8, "DD-PBE0": 11.6, "PBEsol": 11.4, "spread": 0.5}}, "at_1000_C": {"easiest direction": {"r²SCAN": 10.1, "HSE06": 9.2, "DD-PBE0": 9.9, "PBEsol": 11.0, "spread": 1.8}, "perfect crystal": {"r²SCAN": 12.8, "HSE06": 12.7, "DD-PBE0": 12.6, "PBEsol": 12.5, "spread": 0.3}}}}, "structures": {"of": "As as an interstitial, or on a site beside an interstitial Si atom, at the boundary, relaxed in r²SCAN", "cell_A": [[11.549, 0.0, 0.0], [5.7745, 10.0017, 0.0], [0.0, 0.0, 31.4711]], "boundary_at_z_A": 15.74, "symbols": "Si Si Si Si Si Si Si Si Si Si Si Si Si Si Si Si Si Si Si Si Si Si Si Si Si Si Si Si Si Si Si Si Si Si Si Si Si Si Si Si Si Si Si Si Si Si Si Si Si Si Si Si Si Si Si Si Si Si Si Si Si Si Si Si Si Si Si Si Si Si Si Si Si Si Si Si Si Si Si Si Si Si Si Si Si Si Si Si Si Si Si Si Si Si Si Si Si Si Si Si Si Si Si Si Si Si Si Si Si Si Si Si Si Si Si Si Si Si Si Si Si Si Si Si Si Si Si Si Si Si Si Si Si Si Si Si Si Si Si Si Si Si Si Si Si Si Si Si Si Si Si Si Si Si Si Si Si Si Si Si Si Si Si Si Si Si Si Si Si Si Si Si Si Si Si Si Si Si Si Si As", "lowest_form_A": [[3.85, 1.11, 1.19], [1.92, 0.0, 1.98], [1.92, 0.0, 29.49], [3.85, 1.11, 30.28], [5.77, 4.44, 1.19], [3.85, 3.33, 1.98], [3.85, 3.33, 29.49], [5.77, 4.44, 30.28], [7.7, 7.78, 1.19], [5.77, 6.67, 1.98], [5.77, 6.67, 29.49], [7.7, 7.78, 30.28], [7.7, 1.11, 1.19], [5.77, 0.0, 1.98], [5.77, 0.0, 29.49], [7.7, 1.11, 30.28], [9.62, 4.44, 1.19], [7.7, 3.33, 1.98], [7.7, 3.33, 29.49], [9.62, 4.44, 30.28], [11.55, 7.78, 1.19], [9.62, 6.67, 1.98], [9.62, 6.67, 29.49], [11.55, 7.78, 30.28], [11.55, 1.11, 1.19], [9.62, 0.0, 1.98], [9.62, 0.0, 29.49], [11.55, 1.11, 30.28], [13.47, 4.44, 1.19], [11.55, 3.33, 1.98], [11.55, 3.33, 29.49], [13.47, 4.44, 30.28], [15.4, 7.78, 1.19], [13.47, 6.67, 1.98], [13.47, 6.67, 29.49], [15.4, 7.78, 30.28], [1.92, 0.0, 4.33], [1.92, 2.22, 5.11], [1.92, 2.22, 7.46], [3.85, 1.11, 8.22], [3.85, 1.11, 10.57], [1.91, -0.07, 11.24], [1.88, -0.07, 13.55], [1.87, 2.25, 17.61], [1.88, -0.08, 17.92], [1.91, -0.07, 20.24], [3.85, 1.11, 20.9], [3.85, 1.11, 23.25], [1.92, 2.22, 24.01], [1.92, 2.22, 26.36], [1.92, 0.0, 27.14], [3.85, 3.33, 4.33], [3.85, 5.56, 5.11], [3.85, 5.56, 7.46], [5.8, 4.46, 8.18], [5.82, 4.48, 10.52], [3.9, 3.38, 11.24], [3.89, 3.41, 13.55], [3.82, 5.56, 14.54], [3.82, 5.56, 16.93], [3.89, 3.4, 17.92], [3.9, 3.38, 20.23], [5.82, 4.48, 20.95], [5.8, 4.46, 23.29], [3.85, 5.56, 24.02], [3.85, 5.56, 26.37], [3.85, 3.34, 27.14], [5.77, 6.67, 4.32], [5.77, 8.89, 5.1], [5.77, 8.89, 7.46], [7.7, 7.75, 8.18], [7.7, 7.72, 10.52], [5.77, 6.67, 11.38], [5.76, 6.68, 13.75], [5.76, 8.91, 14.54], [5.76, 8.91, 16.93], [5.76, 6.68, 17.72], [5.77, 6.67, 20.09], [7.7, 7.72, 20.95], [7.7, 7.75, 23.29], [5.77, 8.89, 24.02], [5.77, 8.89, 26.37], [5.77, 6.67, 27.15], [5.78, -0.0, 4.32], [5.78, 2.22, 5.1], [5.78, 2.22, 7.45], [7.7, 1.11, 8.25], [7.69, 1.11, 10.61], [5.76, 0.01, 11.4], [5.74, 0.02, 13.77], [5.73, 2.26, 14.54], [5.73, 2.26, 16.93], [5.74, 0.02, 17.7], [5.76, 0.01, 20.07], [7.69, 1.12, 20.86], [7.69, 1.11, 23.22], [5.78, 2.22, 24.02], [5.78, 2.22, 26.37], [5.78, -0.0, 27.15], [7.7, 3.33, 4.32], [7.7, 5.55, 5.06], [7.71, 5.55, 7.38], [9.62, 4.45, 8.21], [9.61, 4.45, 10.55], [7.7, 3.34, 11.37], [7.67, 3.35, 13.74], [7.69, 5.56, 14.54], [7.69, 5.56, 16.93], [7.67, 3.35, 17.74], [7.7, 3.34, 20.1], [9.61, 4.46, 20.92], [9.62, 4.45, 23.26], [7.71, 5.55, 24.09], [7.7, 5.55, 26.42], [7.7, 3.33, 27.16], [9.63, 6.67, 4.32], [9.63, 8.89, 5.1], [9.62, 8.89, 7.45], [11.55, 7.78, 8.25], [11.54, 7.79, 10.61], [9.62, 6.66, 11.37], [9.6, 6.68, 13.74], [9.57, 8.91, 14.54], [9.57, 8.91, 16.93], [9.6, 6.68, 17.74], [9.62, 6.66, 20.1], [11.54, 7.79, 20.86], [11.54, 7.78, 23.22], [9.62, 8.89, 24.02], [9.62, 8.89, 26.37], [9.63, 6.67, 27.16], [9.62, -0.0, 4.32], [9.62, 2.22, 5.1], [9.62, 2.22, 7.45], [11.54, 1.11, 8.23], [11.53, 1.11, 10.58], [9.61, 0.0, 11.39], [9.6, 0.01, 13.75], [9.58, 2.23, 14.54], [9.58, 2.23, 16.93], [9.6, 0.01, 17.72], [9.61, 0.0, 20.08], [11.53, 1.11, 20.89], [11.54, 1.11, 23.24], [9.62, 2.22, 24.02], [9.62, 2.22, 26.37], [9.62, -0.0, 27.15], [11.55, 3.33, 4.33], [11.55, 5.56, 5.1], [11.55, 5.56, 7.45], [13.47, 4.45, 8.23], [13.47, 4.46, 10.59], [11.52, 3.35, 11.34], [11.43, 3.4, 13.7], [11.52, 5.59, 14.54], [11.52, 5.59, 16.93], [11.43, 3.4, 17.77], [11.52, 3.35, 20.13], [13.46, 4.46, 20.89], [13.47, 4.45, 23.24], [11.55, 5.56, 24.02], [11.55, 5.56, 26.37], [11.55, 3.34, 27.14], [13.47, 6.67, 4.32], [13.47, 8.89, 5.11], [13.47, 8.89, 7.47], [15.4, 7.78, 8.25], [15.39, 7.78, 10.61], [13.46, 6.68, 11.39], [13.46, 6.69, 13.75], [13.44, 8.91, 14.55], [13.44, 8.91, 16.92], [13.46, 6.69, 17.72], [13.46, 6.68, 20.08], [15.39, 7.78, 20.86], [15.39, 7.78, 23.22], [13.47, 8.89, 24.0], [13.47, 8.89, 26.36], [13.47, 6.67, 27.15], [1.87, 2.25, 13.86], [2.97, 1.62, 15.74]], "top_of_the_easiest_route_A": [[3.85, 1.11, 1.19], [1.92, 0.0, 1.98], [1.92, 0.0, 29.49], [3.85, 1.11, 30.28], [5.77, 4.44, 1.19], [3.85, 3.33, 1.98], [3.85, 3.33, 29.49], [5.77, 4.44, 30.28], [7.7, 7.78, 1.19], [5.77, 6.67, 1.98], [5.77, 6.67, 29.49], [7.7, 7.78, 30.28], [7.7, 1.11, 1.19], [5.77, 0.0, 1.98], [5.77, 0.0, 29.49], [7.7, 1.11, 30.28], [9.62, 4.44, 1.19], [7.7, 3.33, 1.98], [7.7, 3.33, 29.49], [9.62, 4.44, 30.28], [11.55, 7.78, 1.19], [9.62, 6.67, 1.98], [9.62, 6.67, 29.49], [11.55, 7.78, 30.28], [11.55, 1.11, 1.19], [9.62, 0.0, 1.98], [9.62, 0.0, 29.49], [11.55, 1.11, 30.28], [13.47, 4.44, 1.19], [11.55, 3.33, 1.98], [11.55, 3.33, 29.49], [13.47, 4.44, 30.28], [15.4, 7.78, 1.19], [13.47, 6.67, 1.98], [13.47, 6.67, 29.49], [15.4, 7.78, 30.28], [1.92, -0.0, 4.33], [1.92, 2.22, 5.1], [1.92, 2.22, 7.46], [3.85, 1.11, 8.22], [3.85, 1.11, 10.57], [1.93, 0.01, 11.37], [2.0, 0.05, 13.72], [1.92, 2.23, 14.57], [1.93, 2.21, 16.95], [1.94, 0.0, 17.75], [1.93, 0.0, 20.1], [3.85, 1.1, 20.9], [3.85, 1.11, 23.25], [1.92, 2.22, 24.0], [1.92, 2.22, 26.36], [1.92, -0.0, 27.14], [3.85, 3.34, 4.33], [3.85, 5.56, 5.12], [3.85, 5.56, 7.48], [5.78, 4.44, 8.24], [5.78, 4.44, 10.6], [3.85, 3.33, 11.36], [3.85, 3.25, 13.7], [3.84, 5.35, 14.64], [3.85, 5.5, 16.98], [3.85, 3.3, 17.77], [3.85, 3.31, 20.11], [5.77, 4.44, 20.86], [5.78, 4.44, 23.22], [3.85, 5.56, 24.0], [3.85, 5.56, 26.36], [3.85, 3.33, 27.14], [5.77, 6.67, 4.33], [5.77, 8.89, 5.12], [5.77, 8.89, 7.48], [7.7, 7.78, 8.24], [7.72, 7.78, 10.6], [5.8, 6.66, 11.37], [5.92, 6.62, 13.7], [5.92, 8.98, 14.6], [5.81, 8.9, 16.95], [5.77, 6.66, 17.7], [5.77, 6.66, 20.07], [7.7, 7.77, 20.86], [7.7, 7.78, 23.22], [5.77, 8.89, 24.0], [5.77, 8.89, 26.36], [5.77, 6.67, 27.14], [5.78, -0.0, 4.33], [5.78, 2.22, 5.1], [5.78, 2.22, 7.45], [7.7, 1.11, 8.25], [7.69, 1.12, 10.6], [5.76, 0.0, 11.37], [5.69, 0.05, 13.72], [5.78, 2.23, 14.57], [5.77, 2.21, 16.95], [5.76, 0.0, 17.75], [5.76, 0.0, 20.1], [7.7, 1.1, 20.86], [7.7, 1.11, 23.22], [5.78, 2.22, 24.0], [5.78, 2.22, 26.36], [5.78, -0.0, 27.14], [7.7, 3.34, 4.33], [7.7, 5.56, 5.11], [7.7, 5.56, 7.47], [9.62, 4.45, 8.26], [9.62, 4.45, 10.62], [7.7, 3.33, 11.4], [7.69, 3.33, 13.75], [7.76, 5.52, 14.59], [7.71, 5.55, 16.96], [7.69, 3.33, 17.73], [7.7, 3.33, 20.09], [9.62, 4.44, 20.86], [9.62, 4.44, 23.22], [7.7, 5.55, 24.0], [7.7, 5.56, 26.36], [7.7, 3.33, 27.14], [9.62, 6.67, 4.33], [9.62, 8.89, 5.1], [9.62, 8.89, 7.45], [11.54, 7.78, 8.24], [11.54, 7.78, 10.6], [9.62, 6.67, 11.4], [9.62, 6.68, 13.75], [9.62, 8.88, 14.57], [9.62, 8.89, 16.94], [9.62, 6.67, 17.73], [9.62, 6.67, 20.09], [11.55, 7.77, 20.86], [11.55, 7.78, 23.22], [9.62, 8.88, 24.01], [9.62, 8.89, 26.36], [9.62, 6.66, 27.14], [9.62, 0.0, 4.33], [9.62, 2.22, 5.11], [9.62, 2.22, 7.47], [11.55, 1.11, 8.25], [11.55, 1.12, 10.6], [9.62, 0.02, 11.38], [9.62, 0.13, 13.72], [9.62, 2.29, 14.59], [9.62, 2.23, 16.95], [9.62, -0.01, 17.69], [9.62, -0.01, 20.06], [11.54, 1.1, 20.86], [11.55, 1.11, 23.22], [9.62, 2.22, 24.0], [9.62, 2.22, 26.36], [9.62, -0.0, 27.14], [11.55, 3.34, 4.33], [11.55, 5.56, 5.11], [11.55, 5.56, 7.47], [13.47, 4.44, 8.24], [13.46, 4.44, 10.6], [11.55, 3.33, 11.4], [11.56, 3.33, 13.75], [11.48, 5.51, 14.59], [11.54, 5.54, 16.95], [11.55, 3.32, 17.73], [11.55, 3.33, 20.09], [13.47, 4.44, 20.86], [13.47, 4.44, 23.22], [11.55, 5.55, 24.0], [11.55, 5.56, 26.36], [11.55, 3.33, 27.14], [13.47, 6.67, 4.33], [13.48, 8.89, 5.12], [13.48, 8.89, 7.48], [15.4, 7.78, 8.29], [15.4, 7.78, 10.66], [13.45, 6.65, 11.37], [13.34, 6.61, 13.71], [13.32, 8.97, 14.59], [13.44, 8.9, 16.94], [13.47, 6.66, 17.7], [13.47, 6.66, 20.06], [15.4, 7.78, 20.85], [15.4, 7.78, 23.21], [13.48, 8.89, 24.0], [13.47, 8.89, 26.36], [13.47, 6.67, 27.14], [3.86, 7.72, 14.24]]}, "notes_on_the_results": {"doubts": ["For As as an interstitial, or on a site beside an interstitial Si atom, at the boundary: in r²SCAN, HSE06, DD-PBE0 and PBEsol, its highest point along [1-10] has a filled level above the crystal's conduction edge, so the defect's own charge there may not be the cell's.", "For As as an interstitial, or on a site beside an interstitial Si atom, at the boundary: in DD-PBE0, the program doubts its electronic state at its highest point along [1-10].", "For As as an interstitial, or on a site beside an interstitial Si atom, at the boundary: in r²SCAN, HSE06, DD-PBE0 and PBEsol, its highest point along [11-2] has a filled level above the crystal's conduction edge, so the defect's own charge there may not be the cell's.", "For As as an interstitial, or on a site beside an interstitial Si atom, at the boundary: in DD-PBE0, the program doubts its electronic state at its highest point along [11-2]."]}, "run_times": ["search for forms and paths on the learned potential PET-MAD (181 atoms): 6,211 s on 16 vCPUs (Intel Xeon 6975P-C).", "r²SCAN relaxations of forms, paths and saddles in the DFT code, 14 runs (181 atoms): 9 to 177 s each on one H100.", "search for forms and paths on the learned potential PET-MAD, 21 runs (181 to 217 atoms): 5 to 12,451 s each on 8 vCPUs (AMD EPYC, AMD EPYC 9755, Intel Xeon).", "force constants on the learned potential PET-MAD, from which DFT's optimiser starts, 4 runs (181 atoms): 60 to 182 s each on 8 vCPUs (AMD EPYC 9755).", "r²SCAN single point, with a search for lower electronic states, in the DFT code, 5 runs (180 to 181 atoms): 675 to 1,429 s each on 8 vCPUs (AMD EPYC 9755).", "HSE06 stresses of the perfect crystal, for its lattice, in the DFT code (2 atoms): 7 s on 16 vCPUs (AMD EPYC).", "HSE06 single point, with a search for lower electronic states, in the DFT code, 4 runs (180 to 216 atoms): 24 to 27 s each on one H100.", "r²SCAN electronic permittivity of the perfect crystal (2 atoms): 3 s on 16 vCPUs (AMD EPYC).", "DD-PBE0 stresses of the perfect crystal, for its lattice, in the DFT code (2 atoms): 12 s on 16 vCPUs (AMD EPYC).", "DD-PBE0 single point, with a search for lower electronic states, in the DFT code, 4 runs (180 to 217 atoms): 22 to 32 s each on one H100.", "PBEsol stresses of the perfect crystal, for its lattice, in the DFT code (2 atoms): 3 s on 16 vCPUs (AMD EPYC).", "PBEsol single point, with a search for lower electronic states, in the DFT code, 6 runs (180 to 217 atoms): 182 to 713 s each on 8 vCPUs (AMD EPYC, AMD EPYC 9755, Intel Xeon).", "r²SCAN band edges of the perfect crystal (2 atoms): 3 s on 16 vCPUs (AMD EPYC).", "HSE06 band edges of the perfect crystal (2 atoms): 5 s on 16 vCPUs (AMD EPYC).", "DD-PBE0 band edges of the perfect crystal (2 atoms): 5 s on 16 vCPUs (AMD EPYC).", "PBEsol band edges of the perfect crystal (2 atoms): 3 s on 16 vCPUs (AMD EPYC).", "r²SCAN relaxations of forms, paths and saddles in the DFT code, 14 runs (217 atoms): 93 to 1,602 s each on 16 vCPUs (AMD EPYC).", "r²SCAN single point, with a search for lower electronic states, in the DFT code, 2 runs (217 atoms): 24 to 27 s each on one H200.", "r²SCAN single point, with a search for lower electronic states, in the DFT code (217 atoms): 26 s on one H100.", "HSE06 single point, with a search for lower electronic states, in the DFT code, 2 runs (217 atoms): 26 to 30 s each on one H200.", "DD-PBE0 single point, with a search for lower electronic states, in the DFT code, 2 runs (216 to 217 atoms): 28 to 32 s each on one H200.", "r²SCAN single point, with a search for lower electronic states, in the DFT code (216 atoms): 206 s on 16 vCPUs (AMD EPYC)."]}